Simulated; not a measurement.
{"material": "amorphous SiO₂/largely crystalline HfO₂ with an oxide layer of 75% Mo and 25% Te", "family": "dipole layers between amorphous silica and largely crystalline hafnia", "design": {"dopant": "Te", "codopant": "Mo", "share": 75}, "added_cations_1e14_per_cm2": {"Mo": 5.44, "Te": 1.81}, "method": "Learned potentials made this structure. NEP89 quenched the two films, and PET-MAD relaxed them, and then, with every mass set to 25 u, melted the middle of the stack at 5000 K, held it at 3200 K for 4.5 ps, cooled it to 1400 K in 9 ps and then to 100 K, and relaxed it. r²SCAN at 500 eV (PAW, Γ point, dipole correction) then relaxed it for up to 12 steps, towards 0.12 eV/Å. Atoms tagged 0 stayed where the potentials put them, and those tagged 2 moved as one body. The undoped stacks' and crystalline oxides' values were calculated beforehand in the DFT code, with the same PAW files. A threshold shift is the vacuum step of a blank, which is the same stack with a layer of HfO₂, less this stack's.", "check_against_measurements": "This method missed its check: for six elements, differences between mean shifts were 0.32 V off, where 0.25 was allowed and predicting no change gives 0.44. That supports a large change's direction, and not its size. The other quantities are unchecked. No measured shift was compared for Mo. No measured shift was compared for Te.", "limits": "There is no silicon channel, gate metal or fixed charge, and the layer was put at the interface by hand. The potentials have no explicit long-range electrostatics. PET-MAD's energies favour large dipoles more than r²SCAN's do, so it probably exaggerates differences between layers. The slab's free faces can set its gap. The melt's height is fixed by an assumed volume for each oxide, which the added thickness mostly repeats.", "note": "This is one small glass. Its step scatters from glass to glass by 0.6 to 1.2 V, depending on the layer, so only the mean of many is a prediction. A state's shares are as the DFT code divides it among the atoms, and another division would give other shares.", "zero_of_the_shifts": "The blank only adds HfO₂ to HfO₂, which should shift nothing, yet its vacuum step lies 0.26 ± 0.05 V from that of the stack with no layer, for an unknown cause. So the zero of these shifts is unsure by about that much, and those from the blank were mostly more negative than the measured ones.", "threshold_shift_of_all_cells_V": {"mean": -0.479, "standard_error": 0.072, "cells": 123, "mean_from_the_stack_with_no_layer": -0.195}, "r2SCAN": {"vacuum_step_hafnia_less_silica_eV": -1.441, "slab_gap_eV": 2.776, "highest_filled_state_shares": {"O": 0.95, "Si": 0.0, "Hf": 0.05, "Te": 0.0, "Mo": 0.0}, "lowest_empty_state_shares": {"O": 0.35, "Si": 0.0, "Hf": 0.02, "Te": 0.01, "Mo": 0.61}, "threshold_shift_V": 0.27, "largest_force_left_eV_per_angstrom": 0.112, "dopants": {"Mo": {"effective_coordination_number": 4.0, "oxygen_bond_angstrom": 1.795, "share_of_its_oxygens_on_Si": 0.04, "share_of_its_oxygens_on_Hf": 0.46}, "Te": {"effective_coordination_number": 3.28, "oxygen_bond_angstrom": 1.925, "share_of_its_oxygens_on_Si": 0.0, "share_of_its_oxygens_on_Hf": 0.57}}, "Si_O_Si_bridges": 47, "oxygens_on_one_Si": 2, "O_O_bonds": 0}, "structure_from_the_learned_potentials": {"cell_angstrom": [10.5, 10.5, 31.0], "elements": "O O O O O Si Si O O O O O O O Si O O Si O O O Si Si Si Si O O Si O O O Si O Si O O O O O O O Si O O O Si O Si O O Si Si O O Si O Si O O Si Si O O O Si O Si O O Si O Si Hf Hf Hf Hf Hf O O O O Hf O O Hf O Hf Hf Hf O O O O Hf O Hf O O O O O O O O O O O O O O O Hf Hf O Hf O Hf O O O Hf O Hf O O O O Hf O Hf O Hf Hf Hf O O O O O O O O O Hf Te Mo O O O O O Mo Mo O O O Mo Mo O O O O O O O O Mo O O O O Te O O", "tags": "111011110011111000011110100010110000011011011000010000010010110001100001212121212122212122111222111222212211211212212212111122111111212212212211111111111111111111111111111111", "positions_angstrom": [[3.79, 0.829, 12.598], [2.35, 7.534, 10.542], [2.103, 4.599, 10.26], [6.349, 4.383, 5.956], [6.926, 9.094, 9.294], [3.172, 7.247, 11.912], [1.905, 4.51, 11.874], [4.731, 7.064, 11.583], [3.03, 7.819, 6.308], [0.044, 4.913, 8.686], [10.483, 0.431, 9.924], [1.135, 3.332, 16.846], [8.102, 0.299, 10.94], [6.584, 5.343, 11.824], [2.74, 10.117, 12.307], [4.617, 9.996, 6.476], [5.6, 1.878, 5.962], [1.66, 4.864, 8.742], [2.139, 3.711, 7.71], [2.496, 5.899, 12.53], [7.2, 8.085, 11.627], [6.684, 3.73, 11.658], [2.463, 8.858, 9.616], [7.954, 4.515, 6.22], [6.257, 6.783, 11.196], [3.749, 8.804, 8.657], [10.024, 2.492, 7.642], [2.183, 3.877, 6.089], [6.524, 3.143, 10.13], [4.959, 3.397, 8.035], [7.298, 4.755, 15.246], [9.678, 3.215, 12.775], [3.728, 3.622, 5.659], [8.817, 10.15, 6.356], [9.662, 0.844, 5.624], [1.021, 2.878, 5.494], [1.15, 9.013, 8.655], [5.469, 2.973, 12.468], [6.42, 6.557, 9.591], [2.187, 6.271, 8.147], [0.347, 4.28, 12.3], [4.074, 2.296, 11.936], [5.723, 0.973, 8.435], [9.351, 8.608, 10.165], [2.58, 10.075, 10.686], [6.803, 7.678, 8.507], [1.872, 5.429, 5.681], [10.202, 9.527, 9.138], [5.679, 7.827, 7.338], [1.36, 10.394, 13.119], [5.149, 3.364, 6.408], [10.038, 2.383, 6.014], [9.385, 9.998, 7.857], [8.171, 4.303, 7.835], [5.798, 0.552, 6.852], [4.184, 2.129, 10.313], [9.48, 3.697, 8.584], [8.848, 3.365, 5.474], [10.038, 1.789, 12.092], [4.233, 8.568, 7.143], [7.877, 9.196, 10.61], [9.175, 2.788, 9.911], [7.244, 10.468, 6.473], [8.555, 5.945, 5.703], [9.135, 7.288, 6.423], [2.829, 3.263, 12.353], [5.376, 2.381, 9.233], [8.223, 7.359, 7.782], [0.26, 7.228, 6.6], [1.817, 6.752, 6.636], [8.934, 8.699, 5.621], [9.401, 1.339, 10.684], [0.938, 1.352, 25.09], [9.466, 4.704, 21.083], [3.533, 3.103, 24.005], [10.047, 8.229, 21.277], [8.781, 6.603, 23.982], [9.15, 2.955, 21.914], [2.417, 4.851, 23.71], [8.742, 4.013, 19.263], [7.662, 4.854, 23.697], [5.063, 1.18, 21.386], [4.904, 3.107, 25.479], [7.346, 10.097, 25.515], [6.198, 1.351, 25.101], [3.577, 2.92, 16.372], [3.534, 6.604, 24.002], [10.198, 2.858, 18.263], [8.779, 10.102, 23.981], [2.09, 3.1, 25.526], [3.09, 4.886, 20.818], [7.153, 4.503, 20.948], [6.982, 3.11, 17.638], [6.198, 4.852, 25.099], [10.148, 3.102, 25.457], [0.943, 4.85, 25.092], [6.773, 1.769, 20.21], [9.28, 0.209, 14.336], [3.476, 0.217, 17.3], [4.943, 1.359, 23.52], [4.944, 8.353, 23.518], [7.347, 6.603, 25.513], [2.089, 6.603, 25.519], [3.899, 1.358, 19.78], [7.663, 8.352, 23.694], [10.19, 1.356, 23.5], [1.56, 8.572, 15.558], [3.342, 8.565, 19.962], [10.191, 8.356, 23.502], [9.04, 6.53, 21.869], [1.59, 1.637, 18.571], [6.2, 8.35, 25.097], [2.607, 6.588, 19.872], [7.346, 3.104, 25.515], [0.942, 8.354, 25.09], [3.632, 6.818, 21.876], [3.532, 10.106, 24.002], [4.902, 10.106, 25.473], [1.761, 1.647, 21.142], [2.088, 10.103, 25.523], [8.164, 2.92, 15.709], [4.184, 2.996, 21.796], [10.34, 1.268, 21.438], [0.586, 3.761, 20.1], [10.149, 6.604, 25.456], [4.902, 6.604, 25.478], [9.469, 1.275, 19.612], [5.145, 5.176, 21.394], [4.885, 6.607, 19.433], [4.947, 8.325, 21.372], [6.19, 9.899, 20.818], [2.679, 3.104, 20.108], [8.78, 3.103, 23.982], [2.392, 10.354, 19.969], [2.415, 1.355, 23.707], [10.191, 4.851, 23.504], [7.175, 1.157, 15.447], [2.418, 8.356, 23.709], [4.941, 4.857, 23.519], [8.919, 10.228, 21.817], [10.146, 10.108, 25.455], [7.662, 1.352, 23.704], [0.77, 6.857, 20.455], [7.971, 10.298, 19.861], [8.492, 5.977, 16.064], [0.203, 9.678, 14.407], [3.14, 8.608, 12.81], [3.772, 10.178, 21.864], [9.948, 9.532, 16.321], [1.174, 9.457, 18.48], [2.329, 7.108, 17.801], [2.419, 1.471, 16.846], [1.0, 8.196, 17.223], [4.589, 5.516, 16.67], [7.413, 8.869, 15.502], [8.849, 8.581, 19.778], [8.141, 10.258, 16.14], [5.436, 6.679, 17.694], [6.18, 6.836, 21.643], [1.442, 0.839, 15.589], [5.12, 8.219, 17.123], [5.227, 4.007, 19.483], [9.597, 3.151, 14.362], [9.279, 1.758, 16.92], [7.26, 6.348, 17.56], [10.154, 8.262, 13.682], [6.891, 3.38, 19.375], [8.132, 3.468, 12.298], [10.16, 7.069, 17.353], [2.719, 4.652, 18.483], [7.587, 10.236, 17.866], [2.592, 4.604, 16.607], [9.302, 4.454, 16.834], [0.864, 9.839, 21.153]]}, "structure_after_r2SCAN": {"cell_angstrom": [10.5, 10.5, 31.0], "elements": "O O O O O Si Si O O O O O O O Si O O Si O O O Si Si Si Si O O Si O O O Si O Si O O O O O O O Si O O O Si O Si O O Si Si O O Si O Si O O Si Si O O O Si O Si O O Si O Si Hf Hf Hf Hf Hf O O O O Hf O O Hf O Hf Hf Hf O O O O Hf O Hf O O O O O O O O O O O O O O O Hf Hf O Hf O Hf O O O Hf O Hf O O O O Hf O Hf O Hf Hf Hf O O O O O O O O O Hf Te Mo O O O O O Mo Mo O O O Mo Mo O O O O O O O O Mo O O O O Te O O", "tags": "111011110011111000011110100010110000011011011000010000010010110001100001212121212122212122111222111222212211211212212212111122111111212212212211111111111111111111111111111111", "positions_angstrom": [[3.893, 0.814, 12.56], [2.388, 7.524, 10.537], [2.127, 4.593, 10.249], [6.349, 4.383, 5.956], [6.93, 9.093, 9.296], [3.205, 7.212, 11.902], [1.912, 4.493, 11.857], [4.756, 6.941, 11.605], [3.03, 7.819, 6.308], [0.044, 4.913, 8.686], [10.488, 0.429, 9.926], [1.453, 3.596, 16.999], [8.117, 0.288, 10.959], [6.705, 5.32, 11.78], [2.827, 10.105, 12.323], [4.617, 9.996, 6.476], [5.6, 1.878, 5.962], [1.66, 4.864, 8.742], [2.139, 3.711, 7.71], [2.487, 5.884, 12.524], [7.198, 8.073, 11.62], [6.723, 3.703, 11.65], [2.464, 8.858, 9.62], [7.954, 4.515, 6.22], [6.289, 6.751, 11.189], [3.749, 8.804, 8.657], [10.024, 2.492, 7.642], [2.183, 3.877, 6.089], [6.552, 3.103, 10.127], [4.959, 3.397, 8.035], [7.616, 5.042, 15.459], [9.705, 3.2, 12.786], [3.728, 3.622, 5.659], [8.817, 10.15, 6.356], [9.662, 0.844, 5.624], [1.021, 2.878, 5.494], [1.15, 9.013, 8.655], [5.47, 3.013, 12.451], [6.411, 6.555, 9.58], [2.187, 6.271, 8.147], [0.35, 4.265, 12.254], [4.094, 2.303, 11.921], [5.723, 0.973, 8.435], [9.354, 8.603, 10.164], [2.562, 10.061, 10.716], [6.803, 7.678, 8.507], [1.872, 5.429, 5.681], [10.202, 9.527, 9.138], [5.679, 7.827, 7.338], [1.537, 10.435, 13.253], [5.149, 3.364, 6.408], [10.038, 2.383, 6.014], [9.385, 9.998, 7.857], [8.171, 4.303, 7.835], [5.798, 0.552, 6.852], [4.184, 2.149, 10.299], [9.48, 3.697, 8.584], [8.848, 3.365, 5.474], [10.061, 1.762, 12.118], [4.233, 8.568, 7.143], [7.881, 9.191, 10.612], [9.198, 2.79, 9.925], [7.244, 10.468, 6.473], [8.555, 5.945, 5.703], [9.135, 7.288, 6.423], [2.828, 3.238, 12.341], [5.383, 2.381, 9.228], [8.223, 7.359, 7.782], [0.26, 7.228, 6.6], [1.817, 6.752, 6.636], [8.934, 8.699, 5.621], [9.416, 1.336, 10.701], [1.309, 1.607, 25.316], [9.765, 4.944, 21.262], [3.903, 3.358, 24.232], [10.397, 8.487, 21.507], [9.151, 6.858, 24.208], [9.511, 3.214, 22.131], [2.787, 5.106, 23.936], [9.052, 4.237, 19.441], [8.032, 5.108, 23.924], [5.418, 1.436, 21.609], [5.274, 3.362, 25.705], [7.716, 10.352, 25.742], [6.568, 1.606, 25.328], [3.881, 3.234, 16.467], [3.904, 6.859, 24.229], [10.548, 3.105, 18.471], [9.149, 10.357, 24.207], [2.46, 3.355, 25.753], [3.427, 5.139, 21.024], [7.486, 4.748, 21.143], [7.258, 3.343, 17.84], [6.568, 5.107, 25.325], [10.518, 3.357, 25.683], [1.313, 5.105, 25.318], [7.129, 2.019, 20.441], [9.558, 0.378, 14.58], [3.886, 0.55, 17.314], [5.313, 1.614, 23.746], [5.314, 8.608, 23.745], [7.717, 6.858, 25.739], [2.459, 6.858, 25.745], [4.256, 1.581, 19.998], [8.033, 8.607, 23.921], [10.56, 1.611, 23.727], [1.863, 8.827, 15.8], [3.726, 8.824, 20.192], [10.561, 8.611, 23.728], [9.423, 6.774, 22.081], [1.974, 1.911, 18.715], [6.57, 8.605, 25.323], [2.976, 6.857, 20.084], [7.716, 3.359, 25.741], [1.312, 8.608, 25.316], [4.004, 7.061, 22.092], [3.902, 10.361, 24.228], [5.272, 10.361, 25.7], [2.096, 1.935, 21.327], [2.458, 10.358, 25.749], [8.442, 3.168, 15.906], [4.523, 3.244, 22.021], [10.693, 1.522, 21.668], [0.912, 4.047, 20.257], [10.519, 6.859, 25.683], [5.273, 6.859, 25.705], [9.837, 1.524, 19.831], [5.489, 5.42, 21.61], [5.216, 6.808, 19.61], [5.319, 8.584, 21.619], [6.551, 10.155, 21.067], [3.054, 3.363, 20.287], [9.15, 3.358, 24.208], [2.75, 10.598, 20.233], [2.785, 1.61, 23.933], [10.561, 5.106, 23.73], [7.466, 1.404, 15.675], [2.788, 8.611, 23.935], [5.311, 5.112, 23.746], [9.276, 10.486, 22.046], [10.517, 10.363, 25.682], [8.032, 1.607, 23.93], [1.162, 7.196, 20.659], [8.325, 10.556, 20.094], [8.812, 6.242, 16.28], [0.465, 9.827, 14.661], [3.225, 8.585, 12.79], [4.123, 10.442, 22.096], [10.254, 9.798, 16.592], [1.556, 9.761, 18.707], [2.674, 7.407, 18.033], [2.751, 1.751, 16.964], [1.321, 8.47, 17.482], [4.91, 5.798, 16.848], [7.712, 9.114, 15.794], [9.22, 8.852, 19.997], [8.439, 10.521, 16.387], [5.77, 6.932, 17.882], [6.538, 7.086, 21.825], [1.739, 1.091, 15.743], [5.464, 8.49, 17.356], [5.528, 4.214, 19.72], [9.683, 3.233, 14.378], [9.585, 2.045, 17.113], [7.598, 6.598, 17.783], [10.366, 8.379, 14.044], [7.203, 3.616, 19.572], [8.144, 3.39, 12.329], [10.495, 7.337, 17.629], [3.05, 4.899, 18.654], [7.905, 10.529, 18.119], [2.892, 4.872, 16.786], [9.644, 4.713, 16.989], [1.223, 10.109, 21.416]]}, "run_times": ["melt and quench of 2 cells with the learned potential PET-MAD, 64 runs (174 atoms): 2,649 to 7,517 s each on 4 vCPUs (AMD EPYC, Intel Xeon).", "r²SCAN relaxation, 128 runs (174 atoms): 119 to 996 s each on 16 vCPUs (AMD EPYC, Intel Xeon).", "HSE06 single point, 4 runs (174 atoms): 611 to 1,104 s each on 16 vCPUs (AMD EPYC, Intel Xeon)."]}